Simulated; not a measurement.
{"subject": "A step of wet etching: the Si–Si bond of SiHF–Si on an edge of a ten-atom cage cut from silicon and capped with H, as on a (100) face, attacked in water by HF₂⁻, with 3 further water molecules", "context": "The cluster is a free molecule that stands for one site of silicon, with no lattice to hold it. The etchant is met in buffered and dilute HF. Clusters and etchants are crossed systematically, so this needn't be a workable etch, and one step's rate isn't a film's etch rate.", "cluster_smiles": "F[SiH:1]1[SiH]2[SiH2][SiH]3[SiH2][SiH]([SiH2]2)[SiH2][SiH:2]1[SiH2]3", "etchant_smiles": "[F-:3].F", "numbered_atoms": "1 is the centre, 2 leaves it, and 3 or an atom like it attacks. Protons on N, O, S and halogens are free to move, so the names are of the starting forms.", "total_charge": -1, "method": {"search": "A learned potential (OrbMol-v2), with a correction for the solvent that we fitted to DFT, searched at random for the complexes, intermediates and saddles, with protons passing directly or by way of the other molecules. It kept only paths on which the named etchant breaks the named bond, though a water may bind the centre too, and which leave the cluster's other bonds whole. So an attack by another of the molecules, on another bond or on a capping group may be faster. Most of that search ran on a quicker network that we taught to copy the potential, which then refined the lowest. All structures are closed shells, so no path by way of radicals, or of the solid's own electrons and holes, was searched.", "structures_and_vibrations": "B3LYP-D4 in PySCF, in a C-PCM continuum of water with SMD's radii (but at least 2 Å for metals), then converged the lowest candidates, followed each saddle downhill to both its ends by relaxations in short steps, and gave the vibrations, by differences of its forces. Its basis is def2-SVP on H to F, and def2-TZVP on heavier atoms without the main groups' f functions, with diffuse functions on N, chalcogens and halogens. Every structure, vibration and energy here is from DFT or beyond. ", "energies": "Final energies are single points by PySCF, in the def2-TZVPD basis with density fitting, in SMD's continuum of water at 25 °C, with SMD18's radii for Br and I and at least 2 Å for each metal. Elements past Kr have def2's scalar-relativistic core potentials, and there is no other relativity, no spin–orbit coupling and no counterpoise correction. The second continuum is C-PCM, with 1.2 times the van der Waals radii (1.32 Å for H, and at least 2.4 Å for metals) and no surface tensions. The values in a vacuum are on the same structures. There most ions with two or more negative charges don't bind their last electrons, which only the basis holds in. CCSD(T) is a composite estimate of its basis limit in a vacuum, with ωB97M-V's solvation energy added: Hartree–Fock in quadruple zeta, MP2's correlation extrapolated from triple and quadruple zeta (both by PySCF), and Psi4's DLPNO-CCSD(T) less its local MP2 in triple zeta, with its normal cut-offs, but for a tight one on pairs and looser ones on triples. The bases are jun-cc-pV(n+d)Z for H, B to F and Al to Cl, cc-pwCVnZ for the d block, and aug-cc-pwCVnZ less its highest diffuse shell for the heavier p block, with core potentials from Cu on. The d block's outer cores and the heavier p block's d shells are correlated, and other cores are frozen. On 14 small reactions of ours, the local approximation was 0.014 eV (0.6% of their mean size) from canonical CCSD(T) on average, and at most 0.04 eV (3%), and bound every complex a little too weakly.", "charges_and_bond_orders": "Charges, Wiberg's bond orders (both in intrinsic atomic orbitals) and frontier levels are ωB97M-V's in SMD. Atoms are numbered by their lines in that point's own structure, and angles are in degrees.", "free_energies": "A free energy adds to each method's energy the zero-point and thermal terms of a rigid rotor and harmonic oscillator, with Grimme's free-rotor entropy for soft modes, at 1 mol/L. Each state is the lowest arrangement that was found for it, with no symmetry number or entropy of conformers, so values are for one bond. Changes of conformer and of hydrogen bonds, the moves of protons away from an intermediate's centre or within the reactants' and products' complexes, and a metal's uptake of water are all taken to be fast.", "barriers_and_rates": "The barrier is the largest rise in free energy along the path, from the separate reactants, their complex, or any intermediate that is reached before that rise's top. B3LYP-D4, with estimated thermal terms, judges which minima off the path are so reached. But where such a minimum seemed deep enough to raise the barrier, and its way in lay within about 30 kJ/mol of that top, ωB97M-V at 25 °C settles it for all methods. Every method's barrier is along the path that is lowest by ωB97M-V, which needn't be its own lowest. Rates are Eyring's, with no tunnelling or recrossing. The continuum is that of pure water at 25 °C at every temperature, which is a rough stand-in for a hot or concentrated bath, and its own entropy is counted in the energy. Bringing molecules together costs a gas's entropy here, so a barrier from the separate reactants probably grows too fast with temperature, by roughly 15 kJ/mol in 100 K, and these rates give no reliable activation energy."}, "known_errors": "These calculations missed their check against measurements, in every method. On 31 measured rates of molecules in water, ωB97M-V's barriers are 13 kJ/mol (17%) off on average, which is over a hundredfold in rate. It orders 49 of 53 clearly different pairs of molecules' rates rightly, but its differences are about as far off as the measured ones are large. Against 19 etch rates of Si, Ge and their compounds, each taken as one site's barrier, it's 27 kJ/mol (30%) off, and orders only 16 of 21 clear pairs rightly, so it doesn't predict selectivities. Its 22 activation energies are 30 kJ/mol (51%) too low on average. No molecule tested an oxidation, fluoride's attack on Si, or any bond of Si or Ge but Si–O, and nothing tested HfO₂, ZrO₂, a low-k film or any III–V compound but AlN. For Si–Si and Si–H bonds, ωB97M-V's barriers are 4 kJ/mol (5%) off on average against five etch rates of silicon, in baths with no oxidant. In our own tests, three new searches in place of the one, with an earlier and less thorough way of following them up, moved 102 barriers by 4 kJ/mol (6%) on average, 13 of them by over 10, and by at most 26. Converging and vibrating the structures again in a triple-zeta basis on every atom moved 21 smaller cases' barriers by 1.2 kJ/mol (1.4%) on average, and by at most 4. The forces leave out the grid's response. Adding it, on a finer grid, moved 34 structures' free energies by 0.3 kJ/mol on average (0.4% of a typical barrier), and by at most 3.", "separate_reactants": {"about": "The zero of every level is the cluster alone at 1 mol/L, and the etchant together with its waters at 1 mol/L, each in the continuum. The etchant's waters are arranged as in a further search, for forms with fewer hydrogen bonds, whose softer vibrations lower the free energy. ", "cluster": {"centre": "Si2", "centre's_charge": 0.78, "centre's_neighbours": [{"atoms": "Si2–Si10", "group": "SiH(Si)(Si), which leaves", "length_ang": 2.346, "bond_order": 0.96, "charge": -0.01}, {"atoms": "Si2–F1", "group": "F", "length_ang": 1.648, "bond_order": 0.6, "charge": -0.59, "hydrogen_bonds_accepted": 0, "angle_from_the_leaving_atom": 109}, {"atoms": "Si2–Si3", "group": "SiH(Si)(Si)", "length_ang": 2.346, "bond_order": 0.96, "charge": -0.01, "angle_from_the_leaving_atom": 111}, {"atoms": "Si2–H12", "group": "H", "length_ang": 1.487, "bond_order": 0.92, "charge": -0.13, "angle_from_the_leaving_atom": 111}], "highest_filled_eV": -9.369, "lowest_empty_eV": 0.244}, "etchant_with_its_waters": {"molecules": "HF₂⁻ + 3 H₂O", "highest_filled_eV": -11.33, "imaginary_modes_counted_as_real_per_cm": ["52i"]}}, "mechanism": "associative: the centre takes a new group, and the bond breaks afterwards", "lowest_path_found": [{"point": "the reactants' complex", "molecules": "Si₁₀H₁₅F + HF₂⁻ + 3 H₂O", "free_energy_at_25_C_kJ_per_mol": {"ωB97M-V": 26.0, "PBE0-D3(BJ)": 37.1, "r²SCAN-D4": 27.1, "LC-ωPBE-D3(BJ)": 34.7, "ωB97M-V in C-PCM": 26.9}, "energy_without_thermal_terms_by_ωB97M-V_kJ_per_mol": -44.0, "centre": "Si2", "centre's_charge": 0.77, "centre's_neighbours": [{"atoms": "Si2–Si10", "group": "SiH(Si)(Si), which leaves", "length_ang": 2.346, "bond_order": 0.96, "charge": 0.01}, {"atoms": "Si2–F1", "group": "F", "length_ang": 1.677, "bond_order": 0.54, "charge": -0.62, "hydrogen_bonds_accepted": 0, "angle_from_the_leaving_atom": 102}, {"atoms": "Si2–Si3", "group": "SiH(Si)(Si)", "length_ang": 2.347, "bond_order": 0.96, "charge": 0.01, "angle_from_the_leaving_atom": 112}, {"atoms": "Si2–H17", "group": "H", "length_ang": 1.476, "bond_order": 0.93, "charge": -0.13, "angle_from_the_leaving_atom": 118}]}, {"point": "held point 1", "what": "No lower saddle was found for this part, in which Si2–F12 forms. In its place this is the structure relaxed with Si2–F12 held apart, from which DFT falls to the bonded side when it's let go.", "force_left_on_that_bond_eV_per_ang": 0.05, "free_energy_at_25_C_kJ_per_mol": {"ωB97M-V": 49.5, "PBE0-D3(BJ)": 49.6, "r²SCAN-D4": 43.3, "LC-ωPBE-D3(BJ)": 50.5, "ωB97M-V in C-PCM": 57.6}, "energy_without_thermal_terms_by_ωB97M-V_kJ_per_mol": -19.0, "centre": "Si2", "centre's_charge": 0.77, "centre's_neighbours": [{"atoms": "Si2–Si10", "group": "SiH(Si)(Si), which leaves", "length_ang": 2.347, "bond_order": 0.96, "charge": -0.01}, {"atoms": "Si2–F1", "group": "F", "length_ang": 1.654, "bond_order": 0.59, "charge": -0.6, "hydrogen_bonds_accepted": 0, "angle_from_the_leaving_atom": 106}, {"atoms": "Si2–Si3", "group": "SiH(Si)(Si)", "length_ang": 2.347, "bond_order": 0.96, "charge": -0.01, "angle_from_the_leaving_atom": 112}, {"atoms": "Si2–F12", "group": "F", "length_ang": 3.678, "bond_order": 0, "charge": -0.68, "hydrogen_bonds_accepted": 3, "angle_from_the_leaving_atom": 83}, {"atoms": "Si2–H17", "group": "H", "length_ang": 1.482, "bond_order": 0.92, "charge": -0.12, "angle_from_the_leaving_atom": 114}]}, {"point": "intermediate 1", "what": "an adduct", "molecules": "Si₁₀H₁₅F₂⁻ + HF + 3 H₂O", "free_energy_at_25_C_kJ_per_mol": {"ωB97M-V": 18.6, "PBE0-D3(BJ)": 27.5, "r²SCAN-D4": 21.2, "LC-ωPBE-D3(BJ)": 26.9, "ωB97M-V in C-PCM": 16.2}, "energy_without_thermal_terms_by_ωB97M-V_kJ_per_mol": -55.7, "centre": "Si2", "centre's_charge": 0.84, "centre's_neighbours": [{"atoms": "Si2–Si10", "group": "SiH(Si)(Si), which leaves", "length_ang": 2.356, "bond_order": 0.94, "charge": 0.0}, {"atoms": "Si2–F1", "group": "F", "length_ang": 1.755, "bond_order": 0.44, "charge": -0.67, "hydrogen_bonds_accepted": 0, "angle_from_the_leaving_atom": 94}, {"atoms": "Si2–Si3", "group": "SiH(Si)(Si)", "length_ang": 2.356, "bond_order": 0.94, "charge": 0.0, "angle_from_the_leaving_atom": 112}, {"atoms": "Si2–F13", "group": "F", "length_ang": 1.913, "bond_order": 0.32, "charge": -0.62, "hydrogen_bonds_accepted": 2, "angle_from_the_leaving_atom": 89}, {"atoms": "Si2–H17", "group": "H", "length_ang": 1.485, "bond_order": 0.91, "charge": -0.16, "angle_from_the_leaving_atom": 124}]}, {"point": "saddle 1", "what": "Between the two ends of its descents, Si2–F13 forms, Si2–Si10 breaks, H34 moves from O16 to Si10 and H38 moves from F13 to O16.", "unstable_mode_per_cm": "121i", "that_mode_mostly_changes": ["Si2–F13"], "free_energy_at_25_C_kJ_per_mol": {"ωB97M-V": 69.8, "PBE0-D3(BJ)": 84.2, "r²SCAN-D4": 66.7, "LC-ωPBE-D3(BJ)": 100.4, "ωB97M-V in C-PCM": 70.0}, "energy_without_thermal_terms_by_ωB97M-V_kJ_per_mol": -9.8, "centre": "Si2", "centre's_charge": 1.32, "centre's_neighbours": [{"atoms": "Si2–Si10", "group": "SiH(Si)(Si), which leaves", "length_ang": 3.816, "bond_order": 0.04, "charge": -0.4}, {"atoms": "Si2–F1", "group": "F", "length_ang": 1.637, "bond_order": 0.6, "charge": -0.59, "hydrogen_bonds_accepted": 0, "angle_from_the_leaving_atom": 169}, {"atoms": "Si2–Si3", "group": "SiH(Si)(Si)", "length_ang": 2.344, "bond_order": 0.93, "charge": -0.02, "angle_from_the_leaving_atom": 80}, {"atoms": "Si2–F12", "group": "F", "length_ang": 1.655, "bond_order": 0.56, "charge": -0.61, "hydrogen_bonds_accepted": 0, "angle_from_the_leaving_atom": 87}, {"atoms": "Si2–F13", "group": "F", "length_ang": 2.364, "bond_order": 0.15, "charge": -0.64, "hydrogen_bonds_accepted": 2, "angle_from_the_leaving_atom": 92}, {"atoms": "Si2–H17", "group": "H", "length_ang": 1.464, "bond_order": 0.88, "charge": -0.18, "angle_from_the_leaving_atom": 60}], "other_changing_bonds": [{"atoms": "F13–H38", "length_ang": 1.355, "bond_order": 0.24}, {"atoms": "O16–H34", "length_ang": 1.025, "bond_order": 0.68}, {"atoms": "O16–H38", "length_ang": 1.065, "bond_order": 0.59}]}, {"point": "the products' complex", "molecules": "Si₁₀H₁₆F₃⁻ + 3 H₂O", "free_energy_at_25_C_kJ_per_mol": {"ωB97M-V": -88.8, "PBE0-D3(BJ)": -50.3, "r²SCAN-D4": -74.8, "LC-ωPBE-D3(BJ)": -59.9, "ωB97M-V in C-PCM": -86.5}, "energy_without_thermal_terms_by_ωB97M-V_kJ_per_mol": -160.8, "centre": "Si2", "centre's_charge": 1.37, "centre's_neighbours": [{"atoms": "Si2–Si10", "group": "SiH₂(Si)(Si), which leaves", "length_ang": 4.603, "bond_order": 0, "charge": 0.23}, {"atoms": "Si2–F1", "group": "F", "length_ang": 1.743, "bond_order": 0.45, "charge": -0.63, "hydrogen_bonds_accepted": 0}, {"atoms": "Si2–Si3", "group": "SiH(Si)(Si)", "length_ang": 2.345, "bond_order": 0.9, "charge": -0.05}, {"atoms": "Si2–F12", "group": "F", "length_ang": 1.669, "bond_order": 0.56, "charge": -0.58, "hydrogen_bonds_accepted": 1}, {"atoms": "Si2–F13", "group": "F", "length_ang": 1.753, "bond_order": 0.46, "charge": -0.64, "hydrogen_bonds_accepted": 1}, {"atoms": "Si2–H17", "group": "H", "length_ang": 1.48, "bond_order": 0.86, "charge": -0.21}]}], "barrier": {"at_25_C_kJ_per_mol": {"ωB97M-V": 69.8, "PBE0-D3(BJ)": 84.2, "r²SCAN-D4": 66.7, "LC-ωPBE-D3(BJ)": 100.4, "ωB97M-V in C-PCM": 70.0}, "range_over_the_methods_kJ_per_mol": 33.7, "that_range_as_percent_of_ωB97M-V's_barrier": 48, "by_ωB97M-V_it_runs": "from the separate reactants to saddle 1", "its_parts_by_ωB97M-V_kJ_per_mol": {"energy_in_a_vacuum": -90.2, "the_continuum": 80.5, "zero_point_energy": 12.2, "thermal_enthalpy": -7.1, "minus_T_times_entropy": 74.5}, "the_same_rise_by_the_structures'_B3LYP-D4_kJ_per_mol": 104.6}, "rates": [{"celsius": 25, "barrier_by_ωB97M-V_kJ_per_mol": 69.8, "log10_of_the_rate_per_second_with_1_mol_per_L_of_etchant": {"ωB97M-V": 0.6, "PBE0-D3(BJ)": -2.0, "r²SCAN-D4": 1.1, "LC-ωPBE-D3(BJ)": -4.8, "ωB97M-V in C-PCM": 0.5}, "log10_of_the_dilute_rate_constant_from_the_separate_reactants_by_ωB97M-V_L_per_mol_s": 0.6}, {"celsius": 80, "barrier_by_ωB97M-V_kJ_per_mol": 83.0, "log10_of_the_rate_per_second_with_1_mol_per_L_of_etchant": {"ωB97M-V": 0.6, "PBE0-D3(BJ)": -1.5, "r²SCAN-D4": 1.1, "LC-ωPBE-D3(BJ)": -3.9, "ωB97M-V in C-PCM": 0.6}}], "another_path": {"mechanism": "associative: the centre takes a new group, and the bond breaks afterwards", "points": ["the reactants' complex", "held point 1", "intermediate 1", {"point": "held point 2", "what": "No lower saddle was found for this part, in which Si2–Si10 breaks. In its place this is the structure relaxed with Si2–Si10 held apart, from which DFT falls to the bonded side when it's let go.", "force_left_on_that_bond_eV_per_ang": 0.14, "free_energy_at_25_C_kJ_per_mol": {"ωB97M-V": 57.3, "PBE0-D3(BJ)": 71.8, "r²SCAN-D4": 58.1, "LC-ωPBE-D3(BJ)": 89.1, "ωB97M-V in C-PCM": 61.1}, "energy_without_thermal_terms_by_ωB97M-V_kJ_per_mol": -2.9, "centre": "Si2", "centre's_charge": 1.34, "centre's_neighbours": [{"atoms": "Si2–Si10", "group": "SiH(Si)(Si), which leaves", "length_ang": 4.215, "bond_order": 0, "charge": -0.41}, {"atoms": "Si2–F1", "group": "F", "length_ang": 1.638, "bond_order": 0.6, "charge": -0.6, "hydrogen_bonds_accepted": 0, "angle_from_the_leaving_atom": 93}, {"atoms": "Si2–Si3", "group": "SiH(Si)(Si)", "length_ang": 2.353, "bond_order": 0.94, "charge": -0.04, "angle_from_the_leaving_atom": 78}, {"atoms": "Si2–F13", "group": "F", "length_ang": 1.627, "bond_order": 0.62, "charge": -0.59, "hydrogen_bonds_accepted": 0, "angle_from_the_leaving_atom": 162}, {"atoms": "Si2–H17", "group": "H", "length_ang": 1.468, "bond_order": 0.88, "charge": -0.18, "angle_from_the_leaving_atom": 57}], "other_imaginary_modes_counted_as_real_per_cm": ["14i"]}, {"point": "intermediate 2", "what": "an intermediate with the bond broken and a new group on the centre", "molecules": "Si₁₀H₁₅F₂⁻ + HF + 3 H₂O", "free_energy_at_25_C_kJ_per_mol": {"ωB97M-V": 52.0, "PBE0-D3(BJ)": 59.8, "r²SCAN-D4": 51.4, "LC-ωPBE-D3(BJ)": 84.2, "ωB97M-V in C-PCM": 50.1}, "energy_without_thermal_terms_by_ωB97M-V_kJ_per_mol": -15.9, "centre": "Si2", "centre's_charge": 1.31, "centre's_neighbours": [{"atoms": "Si2–Si10", "group": "SiH(Si)(Si), which leaves", "length_ang": 3.679, "bond_order": 0.04, "charge": -0.34}, {"atoms": "Si2–F1", "group": "F", "length_ang": 1.633, "bond_order": 0.6, "charge": -0.57, "hydrogen_bonds_accepted": 1, "angle_from_the_leaving_atom": 71}, {"atoms": "Si2–Si3", "group": "SiH(Si)(Si)", "length_ang": 2.341, "bond_order": 0.94, "charge": -0.03, "angle_from_the_leaving_atom": 88}, {"atoms": "Si2–F12", "group": "F", "length_ang": 1.636, "bond_order": 0.61, "charge": -0.59, "hydrogen_bonds_accepted": 0, "angle_from_the_leaving_atom": 165}, {"atoms": "Si2–H17", "group": "H", "length_ang": 1.474, "bond_order": 0.89, "charge": -0.17, "angle_from_the_leaving_atom": 69}], "imaginary_modes_counted_as_real_per_cm": ["7i"]}, {"point": "saddle 2", "what": "Between the two ends of its descents, H32 moves from F13 to O16 and H37 moves from O16 to Si10.", "unstable_mode_per_cm": "996i", "that_mode_mostly_changes": ["O16–H37", "Si10–H37"], "free_energy_at_25_C_kJ_per_mol": {"ωB97M-V": 79.9, "PBE0-D3(BJ)": 81.5, "r²SCAN-D4": 64.0, "LC-ωPBE-D3(BJ)": 100.0, "ωB97M-V in C-PCM": 77.8}, "energy_without_thermal_terms_by_ωB97M-V_kJ_per_mol": 17.1, "centre": "Si2", "centre's_charge": 1.32, "centre's_neighbours": [{"atoms": "Si2–Si10", "group": "SiH(Si)(Si), which leaves", "length_ang": 3.775, "bond_order": 0, "charge": -0.14}, {"atoms": "Si2–F1", "group": "F", "length_ang": 1.631, "bond_order": 0.61, "charge": -0.57, "hydrogen_bonds_accepted": 1, "angle_from_the_leaving_atom": 69}, {"atoms": "Si2–Si3", "group": "SiH(Si)(Si)", "length_ang": 2.344, "bond_order": 0.94, "charge": -0.04, "angle_from_the_leaving_atom": 85}, {"atoms": "Si2–F12", "group": "F", "length_ang": 1.631, "bond_order": 0.62, "charge": -0.59, "hydrogen_bonds_accepted": 0, "angle_from_the_leaving_atom": 167}, {"atoms": "Si2–H17", "group": "H", "length_ang": 1.474, "bond_order": 0.89, "charge": -0.17, "angle_from_the_leaving_atom": 71}], "other_changing_bonds": [{"atoms": "Si10–H37", "length_ang": 1.843, "bond_order": 0.55}, {"atoms": "F13–H32", "length_ang": 1.391, "bond_order": 0.23}, {"atoms": "O16–H32", "length_ang": 1.052, "bond_order": 0.62}, {"atoms": "O16–H37", "length_ang": 1.27, "bond_order": 0.38}]}, "the products' complex"], "barrier_at_25_C_kJ_per_mol": {"ωB97M-V": 79.9, "PBE0-D3(BJ)": 81.5, "r²SCAN-D4": 64.0, "LC-ωPBE-D3(BJ)": 100.0, "ωB97M-V in C-PCM": 77.8}}, "other_minima": [{"point": "intermediate 3", "what": "an adduct", "molecules": "Si₁₀H₁₇OF + HF₂⁻ + 2 H₂O", "free_energy_at_25_C_kJ_per_mol": {"ωB97M-V": 34.3, "PBE0-D3(BJ)": 41.2, "r²SCAN-D4": 35.6, "LC-ωPBE-D3(BJ)": 39.4, "ωB97M-V in C-PCM": 27.0}, "energy_without_thermal_terms_by_ωB97M-V_kJ_per_mol": -37.5, "centre": "Si2", "centre's_charge": 0.76, "centre's_neighbours": [{"atoms": "Si2–Si10", "group": "SiH(Si)(Si), which leaves", "length_ang": 2.348, "bond_order": 0.96, "charge": 0.01}, {"atoms": "Si2–F1", "group": "F", "length_ang": 1.696, "bond_order": 0.51, "charge": -0.63, "hydrogen_bonds_accepted": 0, "angle_from_the_leaving_atom": 99}, {"atoms": "Si2–Si3", "group": "SiH(Si)(Si)", "length_ang": 2.348, "bond_order": 0.96, "charge": 0.01, "angle_from_the_leaving_atom": 112}, {"atoms": "Si2–O15", "group": "OH₂", "length_ang": 2.415, "bond_order": 0.18, "charge": -0.77, "hydrogen_bonds_accepted": 0, "angle_from_the_leaving_atom": 84}, {"atoms": "Si2–H17", "group": "H", "length_ang": 1.477, "bond_order": 0.92, "charge": -0.13, "angle_from_the_leaving_atom": 121}], "imaginary_modes_counted_as_real_per_cm": ["10i"]}], "net_reaction": {"about": "That bond's reaction with the neutral reagent, between separate molecules in the continuum with no explicit water, each at 1 mol/L but for water, which is pure. Against eight measured equilibria, ωB97M-V's net reactions are 28 kJ/mol (109%) too favourable for the four in which HF replaces a borate's OH, and 6 (47%) off on average for the rest. Against the NBS tables (Wagman et al., J. Phys. Chem. Ref. Data 11, Suppl. 2, 1982), ωB97M-V in SMD hydrates a lone HF 14 kJ/mol (43%) too weakly, and a water 4 kJ/mol (16%) too strongly, which by itself makes the side with HF too high.", "smiles": "F + F[SiH]1[SiH]2[SiH2][SiH]3[SiH2][SiH]([SiH2]2)[SiH2][SiH]1[SiH2]3 >> F[SiH](F)[SiH]1[SiH2][SiH]2[SiH2][SiH2][SiH2][SiH]([SiH2]2)[SiH2]1", "free_energy_at_25_C_kJ_per_mol": {"ωB97M-V": -91.9, "PBE0-D3(BJ)": -68.1, "r²SCAN-D4": -86.3, "LC-ωPBE-D3(BJ)": -74.9, "CCSD(T)": -82.5, "ωB97M-V in C-PCM": -90.4}, "energy_without_thermal_terms_by_ωB97M-V_kJ_per_mol": -123.2}, "other_saddles_or_held_points": {"about": "These are the structures' own B3LYP-D4 energies, with no thermal terms, above the reactants' complex. None is on the paths above.", "list": [{"between": ["the reactants' complex", "intermediate 3"], "is_a_saddle": false, "energy_kJ_per_mol": 17.5, "changing_bonds_ang": ["Si–O 3.37"]}, {"between": ["intermediate 1", "an adduct"], "is_a_saddle": true, "energy_kJ_per_mol": 43.5, "changing_bonds_ang": ["Si–F 2.23", "F–H 1.18", "O–H 1.17"]}, {"between": ["intermediate 2", "an intermediate with the bond broken and a new group on the centre"], "is_a_saddle": true, "energy_kJ_per_mol": 55.5, "changing_bonds_ang": ["Si–F 2.33", "F–H 1.19", "O–H 1.16"]}, {"between": ["an intermediate with the bond broken and a new group on the centre", "an adduct"], "is_a_saddle": true, "energy_kJ_per_mol": 66.0, "changing_bonds_ang": ["Si–Si 3.17"]}]}, "starts_in_the_search": 8987, "doubts": ["Some of these results are doubtful; see the notes after them."], "series": ["A bond on an edge of a ten-atom cage cut from silicon and capped with H, as on a (100) face, in which what changes is the centre's groups", "SiHF–Si on an edge of a ten-atom cage cut from silicon and capped with H, as on a (100) face with each etchant"], "structures_ang": {"the separate cluster": ["F -0.754 -3.280 1.879", "Si 0.058 -1.846 1.924", "Si 1.551 -1.776 0.116", "Si 2.694 0.276 0.204", "Si 1.166 2.051 0.071", "Si -0.038 1.891 -1.937", "Si -1.201 -0.147 -2.011", "Si 0.331 -1.922 -1.885", "Si -2.692 -0.261 -0.201", "Si -1.504 -0.098 1.818", "Si -0.322 1.932 1.881", "H 0.779 -1.851 3.225", "H 2.516 -2.908 0.225", "H 3.473 0.363 1.470", "H 3.652 0.344 -0.934", "H 1.904 3.347 0.119", "H -1.000 3.023 -2.037", "H 0.899 1.978 -3.092", "H -1.965 -0.242 -3.289", "H -0.391 -3.223 -1.938", "H 1.267 -1.865 -3.041", "H -3.677 0.852 -0.287", "H -3.442 -1.546 -0.240", "H -2.432 -0.191 2.981", "H -1.295 3.058 1.814", "H 0.423 2.041 3.166"], "the reactants' complex": ["F -2.175 1.956 -0.267", "Si -1.336 0.545 0.076", "Si 0.187 1.278 1.704", "Si 0.922 3.375 0.937", "Si 1.933 3.132 -1.171", "Si 3.778 1.696 -0.954", "Si 3.065 -0.408 -0.192", "Si 2.078 -0.090 1.910", "Si 1.592 -1.281 -1.794", "Si -0.292 0.099 -1.978", "Si 0.448 2.198 -2.735", "F -0.326 -1.727 0.679", "F -1.207 -2.242 2.733", "O -4.398 -2.581 -0.151", "O -3.893 -2.142 2.515", "O -1.810 -3.291 -0.988", "H -2.444 -0.332 0.505", "H -0.491 1.444 3.024", "H -0.217 4.332 0.846", "H 1.919 3.955 1.880", "H 2.395 4.465 -1.658", "H 4.759 2.279 0.006", "H 4.463 1.558 -2.270", "H 4.254 -1.302 -0.060", "H 3.071 0.639 2.755", "H 1.789 -1.375 2.596", "H 1.247 -2.699 -1.521", "H 2.302 -1.252 -3.107", "H -1.267 -0.457 -2.961", "H -0.707 3.116 -2.949", "H 1.156 2.060 -4.039", "H -0.777 -2.000 1.773", "H -4.250 -2.403 0.811", "H -4.633 -1.720 -0.528", "H -4.256 -2.844 3.075", "H -2.916 -2.196 2.635", "H -2.725 -3.042 -0.727", "H -1.238 -2.743 -0.410"], "held point 1": ["F 2.551 -2.822 0.013", "Si 1.583 -1.568 -0.462", "Si -0.606 -2.192 0.110", "Si -2.113 -0.402 -0.070", "Si -1.358 1.417 1.200", "Si -1.297 0.727 3.445", "Si 0.197 -1.068 3.689", "Si -0.529 -2.863 2.360", "Si 2.343 -0.396 3.012", "Si 2.295 0.301 0.767", "Si 0.809 2.114 0.633", "F 0.418 0.980 -2.845", "F -2.938 0.515 -4.417", "O -0.931 -0.756 -4.002", "O -1.645 2.609 -2.806", "O 2.962 1.466 -2.828", "H 1.805 -1.461 -1.924", "H -1.044 -3.328 -0.752", "H -2.336 -0.035 -1.490", "H -3.416 -0.856 0.493", "H -2.307 2.559 1.058", "H -0.865 1.858 4.313", "H -2.657 0.306 3.885", "H 0.239 -1.496 5.118", "H 0.398 -4.018 2.516", "H -1.883 -3.298 2.800", "H 3.298 -1.527 3.176", "H 2.809 0.726 3.874", "H 3.664 0.704 0.339", "H 1.244 3.103 1.661", "H 0.860 2.786 -0.688", "H -2.102 -0.057 -4.240", "H -1.108 -1.482 -3.383", "H -0.331 -0.095 -3.501", "H -0.831 2.042 -2.773", "H -2.268 2.067 -3.319", "H 1.981 1.291 -2.806", "H 3.108 2.147 -2.156"], "intermediate 1": ["F -2.425 -0.681 2.149", "Si -1.106 0.228 1.433", "Si -2.130 0.335 -0.686", "Si -3.314 -1.663 -1.023", "Si -1.854 -3.493 -0.827", "Si -0.212 -3.298 -2.494", "Si 0.999 -1.309 -2.190", "Si -0.507 0.484 -2.372", "Si 2.040 -1.414 -0.088", "Si 0.416 -1.563 1.597", "Si -0.771 -3.559 1.257", "F 1.830 6.145 3.028", "F 0.315 1.309 0.746", "O -0.016 3.830 -0.100", "O 2.512 1.986 2.121", "O 2.243 4.557 1.246", "H -1.239 1.290 2.463", "H -3.076 1.486 -0.812", "H -3.917 -1.704 -2.388", "H -4.434 -1.798 -0.050", "H -2.611 -4.764 -1.039", "H -0.852 -3.302 -3.841", "H 0.711 -4.468 -2.437", "H 2.036 -1.206 -3.261", "H 0.224 1.781 -2.325", "H -1.146 0.400 -3.719", "H 2.913 -2.625 -0.079", "H 2.933 -0.238 0.106", "H 1.094 -1.623 2.929", "H 0.148 -4.735 1.257", "H -1.767 -3.788 2.342", "H 3.254 1.499 1.731", "H 0.068 3.821 -1.066", "H 0.050 2.882 0.163", "H 1.719 1.665 1.631", "H 2.451 3.656 1.607", "H 1.426 4.404 0.705", "H 1.992 5.470 2.286"], "saddle 1": ["F 0.896 1.222 3.635", "Si 0.493 1.094 2.054", "Si -0.795 -0.844 1.774", "Si -3.037 -0.157 1.641", "Si -3.530 0.502 -0.552", "Si -3.619 -1.533 -1.714", "Si -1.417 -2.300 -1.949", "Si -0.360 -2.489 0.146", "Si -0.293 -0.706 -3.255", "Si 0.258 1.013 -1.754", "Si -1.909 1.921 -1.503", "F -0.649 2.291 2.000", "F 2.215 -0.526 2.069", "O 4.335 0.939 2.762", "O 4.712 1.396 0.105", "O 2.837 -0.335 -0.258", "H 1.548 1.709 1.247", "H -0.619 -1.544 3.086", "H -3.304 0.927 2.628", "H -3.928 -1.299 2.003", "H -4.879 1.147 -0.574", "H -4.212 -1.360 -3.072", "H -4.482 -2.506 -0.983", "H -1.425 -3.673 -2.544", "H -0.854 -3.747 0.785", "H 1.105 -2.666 -0.043", "H -1.155 -0.433 -4.453", "H 0.929 -1.371 -3.810", "H 0.755 2.075 -2.724", "H -1.905 3.160 -0.662", "H -2.533 2.363 -2.794", "H 4.452 2.296 -0.146", "H 3.524 0.391 2.616", "H 2.016 0.099 -0.693", "H 4.649 1.368 1.096", "H 4.040 1.687 3.303", "H 3.574 0.378 -0.226", "H 2.569 -0.488 0.761"], "the products' complex": ["F -0.824 -0.757 -0.804", "Si -2.142 0.224 -0.222", "Si -0.852 0.613 1.697", "Si 1.322 1.305 1.153", "Si 2.580 -0.298 -0.011", "Si 2.711 -2.253 1.273", "Si 0.542 -3.055 1.647", "Si -0.676 -1.435 2.832", "Si -0.436 -3.703 -0.392", "Si 0.576 -2.835 -2.329", "Si 1.793 -0.831 -2.161", "F -1.972 1.209 -1.558", "F -3.445 1.257 0.333", "O -0.027 3.052 -2.256", "O -0.682 4.822 -0.247", "O -3.114 3.970 0.853", "H -3.096 -0.889 -0.425", "H -1.441 1.606 2.644", "H 1.295 2.570 0.369", "H 2.062 1.602 2.416", "H 3.959 0.258 -0.165", "H 3.387 -1.974 2.572", "H 3.520 -3.281 0.557", "H 0.624 -4.271 2.512", "H -2.035 -1.972 3.129", "H 0.002 -1.235 4.146", "H -0.308 -5.191 -0.459", "H -1.894 -3.414 -0.392", "H 1.504 -3.882 -2.854", "H 3.010 -0.986 -3.016", "H 1.025 0.300 -2.744", "H -0.478 -2.660 -3.369", "H -0.652 2.327 -2.063", "H 0.849 2.659 -2.121", "H -0.406 4.218 -0.980", "H -0.818 5.682 -0.672", "H -3.210 3.018 0.656", "H -2.256 4.232 0.451"], "held point 2": ["F -0.287 0.420 -4.017", "Si -0.487 1.458 -2.767", "Si 1.324 1.045 -1.322", "Si 1.143 0.980 1.027", "Si 0.903 -1.109 2.083", "Si 2.298 -2.683 1.051", "Si 1.640 -2.827 -1.196", "Si 2.458 -0.845 -2.140", "Si -0.691 -3.106 -1.386", "Si -2.039 -1.539 -0.241", "Si -1.275 -1.972 1.936", "F -1.202 3.163 -0.796", "F -0.236 2.888 -3.502", "O 0.736 4.813 0.132", "O -2.649 1.692 0.331", "O -2.360 1.639 3.001", "H -1.917 1.334 -2.461", "H 2.194 2.227 -1.611", "H 2.463 1.528 1.463", "H 0.116 1.936 1.511", "H 1.354 -0.893 3.494", "H 3.739 -2.308 1.143", "H 2.143 -3.996 1.743", "H 2.358 -3.965 -1.849", "H 3.897 -0.706 -1.768", "H 2.395 -0.865 -3.628", "H -0.963 -3.082 -2.861", "H -0.904 -4.542 -1.006", "H -3.302 -2.389 -0.237", "H -1.197 -3.371 2.472", "H -2.096 -1.244 2.960", "H -2.428 0.753 0.045", "H 0.037 4.187 -0.157", "H 1.009 4.488 1.003", "H -2.526 1.703 1.323", "H -1.494 2.018 3.226", "H -2.276 0.697 3.226", "H -1.877 2.473 -0.227"], "intermediate 2": ["F 0.135 -0.337 2.343", "Si 1.244 0.840 2.116", "Si 2.853 0.226 0.531", "Si 2.469 -2.012 -0.080", "Si 0.930 -2.237 -1.832", "Si 1.859 -1.039 -3.622", "Si 1.728 1.255 -3.157", "Si 2.990 1.765 -1.242", "Si -0.503 1.803 -2.692", "Si -1.219 0.940 -0.615", "Si -1.152 -1.342 -1.213", "F 1.993 0.828 3.570", "F -3.088 1.904 3.569", "O -3.699 -1.561 2.094", "O -2.101 -0.634 4.161", "O -3.837 1.079 1.448", "H 0.547 2.139 2.094", "H 4.145 0.274 1.283", "H 3.786 -2.578 -0.495", "H 2.039 -2.758 1.136", "H 0.884 -3.691 -2.187", "H 3.269 -1.468 -3.853", "H 1.109 -1.321 -4.881", "H 2.339 2.022 -4.288", "H 2.590 3.102 -0.715", "H 4.437 1.858 -1.597", "H -0.588 3.298 -2.750", "H -1.349 1.328 -3.832", "H 0.173 0.972 0.016", "H -1.641 -2.224 -0.101", "H -2.091 -1.626 -2.345", "H -3.415 1.578 2.631", "H -3.114 -1.978 1.441", "H -3.111 -1.350 2.861", "H -2.406 0.295 4.088", "H -1.233 -0.629 3.724", "H -3.090 1.182 0.788", "H -3.881 0.096 1.602"], "saddle 2": ["F 0.303 -0.587 2.401", "Si 1.356 0.650 2.251", "Si 2.915 0.226 0.552", "Si 2.655 -2.014 -0.116", "Si 1.034 -2.286 -1.785", "Si 1.771 -0.988 -3.596", "Si 1.575 1.289 -3.070", "Si 2.859 1.827 -1.173", "Si -0.667 1.755 -2.574", "Si -1.202 0.724 -0.524", "Si -1.077 -1.570 -1.052", "F 2.155 0.569 3.670", "F -2.684 1.980 3.402", "O -4.007 -1.307 2.041", "O -2.209 -0.503 3.950", "O -3.671 1.309 1.273", "H 0.591 1.908 2.329", "H 4.235 0.346 1.242", "H 3.974 -2.471 -0.640", "H 2.349 -2.830 1.092", "H 1.037 -3.728 -2.180", "H 3.183 -1.337 -3.922", "H 0.952 -1.275 -4.809", "H 2.112 2.105 -4.201", "H 2.380 3.113 -0.591", "H 4.278 2.033 -1.584", "H -0.834 3.238 -2.519", "H -1.536 1.274 -3.688", "H 0.129 0.925 0.174", "H -1.465 -2.417 0.118", "H -2.058 -1.898 -2.131", "H -3.257 1.643 2.180", "H -3.546 -1.877 1.406", "H -3.341 -1.132 2.756", "H -2.355 0.476 3.789", "H -1.336 -0.683 3.566", "H -2.672 1.148 0.505", "H -3.926 0.367 1.460"], "intermediate 3": ["F 0.113 0.247 -2.954", "Si 0.439 -0.351 -1.401", "Si -1.710 -1.108 -0.833", "Si -2.085 -1.172 1.480", "Si -1.566 0.909 2.430", "Si -3.030 2.493 1.500", "Si -2.715 2.600 -0.824", "Si -3.185 0.484 -1.733", "Si -0.497 3.259 -1.240", "Si 0.980 1.671 -0.336", "Si 0.623 1.621 1.979", "F 0.870 -3.952 0.266", "F 2.502 -4.357 -1.278", "O 3.752 -0.893 0.832", "O 1.056 -1.336 0.716", "O 4.366 -2.472 -1.306", "H 1.498 -1.310 -1.776", "H -1.994 -2.442 -1.442", "H -3.540 -1.416 1.712", "H -1.349 -2.279 2.144", "H -1.785 0.857 3.907", "H -2.780 3.833 2.105", "H -4.441 2.120 1.801", "H -3.650 3.611 -1.402", "H -3.078 0.531 -3.218", "H -4.596 0.134 -1.399", "H -0.277 4.592 -0.609", "H -0.277 3.417 -2.704", "H 2.386 2.077 -0.633", "H 1.629 0.791 2.690", "H 0.757 3.013 2.504", "H 5.220 -2.921 -1.227", "H 4.034 -1.433 0.049", "H 1.676 -4.161 -0.504", "H 0.974 -2.313 0.603", "H 2.027 -1.173 0.813", "H 3.690 -3.197 -1.307", "H 3.963 0.024 0.596"]}, "notes_on_the_results": {"doubts": ["The structures' own method gives a barrier 35 kJ/mol higher, so ωB97M-V's own saddle may lie elsewhere."]}, "run_times": ["search by a learned potential (OrbMol-v2) plus a model of solvation (38 atoms): 1,229 s on 32 vCPUs (AMD EPYC).", "convergence of saddles, with the descents to their ends, by B3LYP-D4 in C-PCM water, in PySCF, 10 runs (38 atoms): 746 to 7,927 s each on 32 vCPUs (AMD EPYC, Intel Xeon).", "relaxation of the lowest candidates by B3LYP-D4 in C-PCM water, in PySCF, 5 runs (38 atoms): 1,144 to 2,074 s each on 32 vCPUs (AMD EPYC, Intel Xeon).", "vibrations by B3LYP-D4 in C-PCM water, in PySCF, 20 runs (26 to 38 atoms): 831 to 1,945 s each on 32 vCPUs (AMD EPYC, Intel Xeon).", "search by a learned potential (OrbMol-v2) plus a model of solvation, 3 runs (12 to 28 atoms): 46 to 379 s each on 16 vCPUs (AMD EPYC, Intel Xeon).", "relaxation of the lowest candidates by B3LYP-D4 in C-PCM water, in PySCF, 2 runs (26 to 28 atoms): 101 to 802 s each on 16 vCPUs (Intel Xeon).", "relaxation of the lowest candidates by B3LYP-D4 in C-PCM water, in PySCF, 2 runs (2 to 12 atoms): 12 to 105 s each on 4 vCPUs (AMD EPYC).", "vibrations by B3LYP-D4 in C-PCM water, in PySCF, 2 runs (2 to 12 atoms): 7 to 189 s each on 4 vCPUs (AMD EPYC).", "search by a learned potential (OrbMol-v2) plus a model of solvation (2 atoms): 11 s on 4 vCPUs (AMD EPYC).", "def2-TZVPD single points in PySCF, in four functionals in SMD water, and in ωB97M-V also in C-PCM and a vacuum, 9 runs (38 atoms): 719 to 1,300 s each on 16 vCPUs (AMD EPYC, Intel Xeon).", "def2-TZVPD single points in PySCF, in four functionals in SMD water, and in ωB97M-V also in C-PCM and a vacuum, 2 runs (26 to 28 atoms): 558 to 656 s each on 8 vCPUs (AMD EPYC).", "def2-TZVPD single points in PySCF, in four functionals in SMD water, and in ωB97M-V also in C-PCM and a vacuum, 2 runs (2 to 12 atoms): 11 to 116 s each on 4 vCPUs (AMD EPYC, Intel Xeon)."]}